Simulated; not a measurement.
{"formula": "Hf2TiN", "space_group": "Immm", "property": "Bader charges", "method": {"name": "r²SCAN, with Bader's analysis of the density", "program": "our DFT code", "known_error": "In our tests on over 100 crystals, our DFT code's and VASP's mean charges of an element differed by 0.01 e in the median, and by about 0.3 e at most, in perchlorates, where our DFT code's match a calculation with all the electrons."}, "notes": ["A Bader charge is not an oxidation state: in a salt it's usually smaller, and in an alloy it also counts how the atoms share the space.", "Our own script averages the atoms' charges, and gives any maximum of the density on a bond between two like atoms of a non-metal or metalloid to those atoms.", "Electrons between the atoms, as in an electride, count as an atom's unless the density has a maximum there.", "The values leave out spin–orbit coupling."], "values": {"mean_charges_e": {"Hf": 0.68, "Ti": 0.76, "N": -2.12}, "mean_basin_volumes_Å3": {"Hf": 19.3, "Ti": 14.3, "N": 12.0}}, "structure": {"cell": {"a": 3.268, "b": 4.086, "c": 9.719}, "sites": [["Hf", "4i", 0, 0, 0.3443], ["Ti", "2a", 0, 0, 0], ["N", "2d", 0.5, 0, 0.5]], "relaxed_in": "r²SCAN", "starting_structure": "a calculated one from the Alexandria database"}, "ground_state": {"method": "r²SCAN", "program": "our DFT code", "energy_above_hull_meV_per_atom": 60, "magnetic_order": "none"}, "run_times": {"this_property": ["Our DFT code, r²SCAN single point with Bader charges (4 atoms, 3,200 k-points): 31 s on 4 vCPUs (AMD EPYC)."]}}